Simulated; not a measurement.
{"step": "cyclo[CH(CH3)CH2CH2CH2CH2]* → cyclo[C(CH3)CH2CH2CH2CH2]* + H*", "face": "Ir(111)", "about": "Part of a network of reactions for the thermal atomic layer deposition of Ir on itself. The slab was cut from the crystal at rev-vdW-DF2's lattice (a = 3.859 Å), and is 11.1 Å thick, with its lowest 67% of atoms held. In rev-vdW-DF2's tests of this slab with Cl, CO and an adatom, a finer k-mesh than the energies' moved an energy of adsorption by up to 0.02 eV (1.0%), a wider cell (where the site was the same) by 0.05 eV (2.3%), and more held layers by 0.06 eV (2.9%), where the percentages are of those energies' mean size.", "method": "Plane-wave PAW DFT in our DFT code. rev-vdW-DF2 made the structures and vibrations, from starts that learned potentials proposed, and r²SCAN+rVV10, optB88-vdW and RPBE are single points on those structures. optB88-vdW is close kin to rev-vdW-DF2, so their agreement shows little, and RPBE has no dispersion, so it binds large fragments too weakly. A star marks what is adsorbed. Each fragment is alone in its cell on a clean face, where a film that grows is crowded and rough. Energies are electronic, with no zero-point energy unless they say so. The slab is Ir96, with its lowest 64 atoms held, in a cell of 1.03 nm² by 30 Å, with a dipole correction. Its k-mesh is 2×2 shifted for structures and 3×3 shifted for energies, which are extrapolated from a Gaussian smearing of 0.2 eV. Each energy had a search for lower electronic states. rev-vdW-DF2's also tested for a magnet, and the other methods have spin only where it found one. Wavenumbers are with the slab held still, so by the reduced mass the stretch of a bond to one of its atoms is too low, by up to about half where that atom is much the lighter. Reactants and products are each at their lowest found, and apart, from runs that aren't among those timed here. Free molecules and solids were relaxed in rev-vdW-DF2 too, in cells and meshes of their own, and each method has one cutoff for them and the slab. Atoms count as bonded within 1.22 times the sum of their covalent radii plus 0.1 Å, and hollows of different stacking aren't told apart.", "search": "The learned potential PET-MAD began 18 scans and 40 guesses with the bonds half made, and refined the lowest, which it also tried at 24 other places. Another learned potential climbed from 32 copies of the lowest tops. DFT tried 3 of the lowest paths, and a lower one may exist. Moves between sites and conformers are taken to be faster than the step. One calculator jumped between all these structures, which is the likely cause of any warning on its trajectory's energy.", "known_errors": ["Against 15 barriers of small molecules on Ru, Rh, Ir and NiAl, derived from measurements (three are those of functionals that match molecular beams, one of them RPBE), the mean absolute error was 0.41 eV (46% of the mean size) in rev-vdW-DF2, 0.50 (55%) in r²SCAN+rVV10, 0.35 (39%) in optB88-vdW and 0.16 (18%) in RPBE. On average rev-vdW-DF2 put the 7 from the gas 0.56 eV (77%) too low, the 5 splittings on the surface 0.29 eV (31%) too low and the 3 recombinations 0.28 eV (22%) too high. In rev-vdW-DF2, 29 differences between them of over 0.2 eV (0.87 on average) were 58% off, and 86% had the right sign. So rev-vdW-DF2 missed our pass mark (0.2 eV and 25%, with differences under 50% off and 85% right in sign). RPBE met it. Trends between faces are barely tested. No measured case had a halogen, a precursor or a large ligand, or was on Mo or a silicide.", "A random 162 steps were searched again on PET-MAD alone, about three times as hard and from another seed. In rev-vdW-DF2 its top was over 0.1 eV lower (about 14% of a typical barrier) in 24, and that much higher in 11. Only 10 of the lower ones were converged saddles that lead to the products, and those were at most 0.5 eV lower.", "As a test of the program alone, VASP made r²SCAN+rVV10 single points on the same structures for 1099 steps of smaller fragments without spin. Its barriers differed from our DFT code's by a mean 0.004 eV (0.6% of their mean size), and by at most 0.03."], "outcome": "The top is a saddle that was converged on DFT's forces, with a negative curvature along its mode. DFT relaxations from its two sides gave the structures before and after it. Those could stop at 0.05 eV/Å, so either may be a shelf and no true minimum.", "top_above_the_reactants_eV": {"rev-vdW-DF2": 0.79, "r²SCAN+rVV10": 0.73, "optB88-vdW": 0.9, "RPBE": 1.14, "range": "0.41 eV, 46% of their mean size (0.17 eV without RPBE)"}, "top_above_the_free_molecule_eV": {"rev-vdW-DF2": 0.0, "r²SCAN+rVV10": -0.27, "optB88-vdW": 0.03, "RPBE": 1.55, "range": "1.82 eV, 394% of their mean size (0.30 eV without RPBE)", "signs": "differ, but only by RPBE's"}, "reaction_energy_eV": {"rev-vdW-DF2": 0.02, "r²SCAN+rVV10": -0.11, "optB88-vdW": 0.1, "RPBE": 0.51, "range": "0.62 eV, 335% of their mean size (0.21 eV without RPBE)", "signs": "differ"}, "rates": {"about": "By transition-state theory, at kT/h over the highest in free energy of the top and the two sides, with no tunnelling, diffusion or count of equivalent paths. Where two fragments meet, a constant is per site, and is to be multiplied by both coverages. The adsorbate's atoms vibrate harmonically on a rigid slab, with imaginary modes and those under 50 cm⁻¹ raised to that, which understates the entropy of what is loosely bound.", "°C": [200, 300, 400], "forward": {"rev-vdW-DF2_zero_point_change_to_the_top_eV": -0.12, "rev-vdW-DF2_prefactor_over_the_top_at_300_°C_per_s": "1.2e+12", "log10_rate_constant_per_s": {"rev-vdW-DF2": [4.8, 6.2, 7.1], "r²SCAN+rVV10": [5.5, 6.7, 7.5], "optB88-vdW": [3.7, 5.2, 6.3], "RPBE": [1.1, 3.1, 4.5], "range": [4.4, 3.6, 3.0], "range_without_RPBE": [1.8, 1.5, 1.2]}}, "backward": {"rev-vdW-DF2_zero_point_change_to_the_top_eV": 0.0, "rev-vdW-DF2_prefactor_over_the_top_at_300_°C_per_s": "1.6e+13", "log10_rate_constant_per_s": {"rev-vdW-DF2": [4.9, 6.4, 7.5], "r²SCAN+rVV10": [4.2, 5.8, 6.9], "optB88-vdW": [4.7, 6.2, 7.3], "RPBE": [6.4, 7.6, 8.5], "range": [2.2, 1.8, 1.6], "range_without_RPBE": [0.7, 0.6, 0.6]}}, "from_the_gas": {"about": "Of an ideal gas that is trapped at every collision, and then either leaves or takes this step, on 15 sites a nm².", "collisions_per_site_and_s_at_10_Pa": [8800.0, 8000.0, 7400.0], "log10_chance_per_collision": {"rev-vdW-DF2": [-3.4, -3.6, -3.7], "r²SCAN+rVV10": [-0.6, -1.2, -1.7], "optB88-vdW": [-3.7, -3.8, -3.9], "RPBE": [-20.0, -17.3, -15.3], "range": [19.4, 16.1, 13.6], "range_without_RPBE": [3.1, 2.6, 2.2]}}}, "in_rev-vdW-DF2": {"apart": {"cyclo[CH(CH3)CH2CH2CH2CH2]*": "no bond to the slab", "cyclo[C(CH3)CH2CH2CH2CH2]*": "C to 1 Ir", "H*": "H to 1 Ir"}, "along_the_path": {"before": {"eV_against_the_top_on_the_structures_mesh": -0.8, "parting_C5–H6_Å": 1.16, "bonded": "no bond to the slab"}, "top": {"eV_against_the_top_on_the_structures_mesh": 0.0, "parting_C5–H6_Å": 1.57, "bonded": "C to 1 Ir; H to 1 Ir"}, "after": {"eV_against_the_top_on_the_structures_mesh": -0.48, "parting_C5–H6_Å": 2.39, "bonded": "C to 1 Ir; H to 3 Ir"}}, "at_the_top": {"bonds_to_the_slab_Å": {"C5–Ir(s)": [2.47], "H6–Ir(s)": [1.64]}, "own_bonds_Å": {"C1–C5": 1.51, "C5–C7": 1.53, "C7–C10": 1.53, "C10–C13": 1.54, "C5–C16": 1.55, "C13–C16": 1.53}, "bader_charge_e": 0.12, "bader_charges_e": {"C1": 0.02, "C5": -0.07, "C7": 0.04, "C10": 0.02, "C13": 0.02, "C16": 0.03}, "work_function_eV": {"clean": 5.75, "with_it": 4.61}, "d_band_centre_of_the_bonded_atoms_when_clean_eV": -2.13, "largest_move_of_a_slab_atom_Å": 0.18, "wavenumbers_cm-1": "845i 56 76 80 133 175 196 242 257 303 337 425 463 551 604 686 772 816 877 884 914 969 985 987 1026 1099 1122 1128 1150 1177 1195 1243 1250 1274 1299 1350 1383 1393 1401 1403 1409 1427 1944 2607 2708 2866 2876 2890 2898 2938 2944 2951 2982 2997", "structure_Å": "C1 0.00 0.00 2.99; H2 0.07 0.08 4.09; H3 0.05 1.02 2.57; H4 0.89 -0.56 2.64; C5 -1.30 -0.69 2.65; H6 -0.92 -1.64 1.44; C7 -2.55 0.07 3.07; H8 -2.34 0.45 4.09; H9 -2.78 0.96 2.46; C10 -3.69 -0.95 3.13; H11 -4.41 -0.74 3.94; H12 -4.30 -0.92 2.19; C13 -3.00 -2.33 3.26; H14 -3.19 -2.93 2.34; H15 -3.39 -2.94 4.09; C16 -1.51 -2.04 3.38; H17 -1.24 -1.85 4.44; H18 -0.86 -2.86 3.03; Ir(s) -1.47 -0.73 0.18"}}, "notes": ["In RPBE the reactant lies above the free molecule at this structure, so that method's rates here mean little.", "No barrier was sought between the gas and its adsorbed state."], "run_times": ["a search for a fragment's poses with the learned potential PET-MAD (114 atoms): 385 s on 16 vCPUs (AMD EPYC).", "a search for a step's saddles with the learned potential PET-MAD (114 atoms): 968 s on 16 vCPUs (AMD EPYC).", "rev-vdW-DF2 search for a saddle and its ends in our DFT code, with the learned potential PET-MAD choosing the steps (114 atoms): 1,059 s on 16 vCPUs (AMD EPYC).", "rev-vdW-DF2 relaxation of a slab in our DFT code (96 atoms): 58 s on 16 vCPUs (AMD EPYC).", "rev-vdW-DF2 single point on a slab in our DFT code, with a search for lower electronic states, 3 runs (96 to 114 atoms): 37 to 599 s each on 16 vCPUs (AMD EPYC).", "r²SCAN+rVV10 single point on a slab in our DFT code, with a search for lower electronic states, 2 runs (96 to 114 atoms): 265 to 276 s each on 16 vCPUs (AMD EPYC).", "optB88-vdW single point on a slab in our DFT code, with a search for lower electronic states, 2 runs (96 to 114 atoms): 70 to 88 s each on 16 vCPUs (AMD EPYC).", "RPBE single point on a slab in our DFT code, with a search for lower electronic states, 2 runs (96 to 114 atoms): 52 to 67 s each on 16 vCPUs (AMD EPYC).", "searches for saddles and their ends with a learned potential, and not DFT (114 atoms): 14 s on one shared H100.", "rev-vdW-DF2 force constants of an adsorbate by finite differences in our DFT code, 3 runs (114 atoms): 847 to 923 s each on 16 vCPUs (AMD EPYC)."]}